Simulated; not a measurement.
{"formula": "Hf2TeS6", "space_group": "C2/m", "property": "point defect", "of": {"defect": "S vacancy", "site": ["S", "4i", 0.4932, 0, 0.7389]}, "method": {"name": "DD-RSH-CAM supercell at one k-point, with the atoms held where r²SCAN+rVV10 left them after a search in PBEsol, and corrected for its size", "program": "VASP 6.6.1, with our DFT code for the band gap and the permittivities, and pydefect 0.10.1 for the correction", "known_error": "Seven anion vacancies' levels were 0.2 eV from measured ones on average."}, "notes": ["Charges from +2 to −2 were calculated, in a supercell of 54 atoms whose images lie 11.0 Å apart. There, at one mean-value k-point, away from Γ, VASP relaxed 15 defect structures with PBEsol, and then, with r²SCAN+rVV10, the best at each charge that the defect held. A relaxation stops, often at its first step in the second functional, once it is predicted to gain under 4 meV more in the first or 8 meV in the second, and that gain is counted. One that runs out of steps may have up to 50 meV left. The size correction (after Kumagai and Oba) uses a static permittivity of 5 to 137 by axis. Of three sites it is on the one that is lowest at a charge of +2, by 0.42 and 1.07 eV in PBEsol. Its other charges were started only there, and on another site its levels may differ.", "The remaining notes are on the crystal's structure and ground state.", "The gap in r²SCAN+rVV10 is typically 20 to 30% too narrow, by our tests."], "caution": "Some of these results are doubtful; see the notes after them.", "structure": {"cell": {"a": 16.123, "b": 3.676, "c": 7.354, "beta": 102.36}, "sites": [["Hf", "4i", 0.3307, 0, 0.6625], ["Te", "2a", 0, 0, 0], ["S", "4i", 0.1673, 0, 0.0951], ["S", "4i", 0.1698, 0, 0.5785], ["S", "4i", 0.4932, 0, 0.7389]], "relaxed_in": "r²SCAN+rVV10", "starting_structure": "a calculated one from the Alexandria database"}, "values": {"host_band_gap_eV": 1.85, "stable_charges": [2, 0, -1, -2], "transition_levels": [{"charges": "+2/0", "above_valence_band_eV": 0.81, "below_conduction_band_eV": 1.04}, {"charges": "0/-1", "above_valence_band_eV": 1.54, "below_conduction_band_eV": 0.31}, {"charges": "-1/-2", "above_valence_band_eV": 1.6, "below_conduction_band_eV": 0.24}]}, "ground_state": {"method": "r²SCAN+rVV10", "program": "our DFT code", "energy_above_hull_meV_per_atom": 71, "magnetic_order": "none"}, "notes_on_the_results": {"notes": ["VASP then ran DD-RSH-CAM on five of the defect's structures and on the perfect cell, with the atoms held. Those are the states that were stable in r²SCAN or might become so, and the hybrid hasn't tested any other charge. The valence-band top is the perfect cell's highest level, moved by r²SCAN's step from its k-point to the true top, and the gap of 1.8 eV is DD-RSH-CAM's by our DFT code. These values leave out spin–orbit coupling, which hardly changes the ground state's gap. DD-RSH-CAM's share of exact exchange falls from 100% at short range to 11% at long range, which is the inverse of the crystal's electronic permittivity, and is half way between at 0.4 Å. Where a band edge is made of d levels whose shell isn't full, DD-RSH-CAM's gap can be far too wide: by 1 to 3 eV in the monoxides from MnO to NiO (Liu et al., 2020, J. Phys.: Condens. Matter 32, 015502). In our tests it is 0.7 eV too wide in TiO₂, whose shell is empty, and in LiCoO₂, whose cobalt has no moment, it is 6.5 eV where HSE06 gives 4.2.", "As the Fermi level rises through the gap, the defect's charge goes from +2 to 0, then −1, then −2. (+2/0) lies 0.81 eV above the valence-band top and 1.04 eV below the conduction-band bottom. It takes more than one electron at once (negative U), and there the charge +1 lies 0.16 eV higher. (0/−1) lies 1.54 eV above the valence-band top and 0.31 eV below the conduction-band bottom. (−1/−2) lies 1.60 eV above the valence-band top and 0.24 eV below the conduction-band bottom.", "Counting from the valence-band top, the study from r²SCAN+rVV10's energies, in HSE06's gap of 1.8 eV, has (+2/0) at 0.62 eV; (0/−1) at 1.34 eV; (−1/−2) at 1.40 eV. That puts (+2/0) 1.13 eV, (0/−1) 0.42 eV and (−1/−2) 0.35 eV below HSE06's conduction-band bottom.", "At a charge of +2, its nearest Hf (at first 2.56 Å away) moves about 0.45 Å outwards, and its 2 nearest Te (at first 2.64 Å away) move about 0.05 Å outwards. At a charge of 0, its nearest Hf (at first 2.56 Å away) moves about 0.25 Å outwards, and its 2 nearest Te (at first 2.64 Å away) move by up to 0.4 Å inwards. At a charge of −1, with one unpaired electron and 65% of the atoms' spin on two Te, its nearest Hf (at first 2.56 Å away) moves about 0.2 Å outwards, and its 2 nearest Te (at first 2.64 Å away) move about 0.35 Å inwards. At a charge of −2, its nearest Hf (at first 2.56 Å away) moves by under 0.05 Å on average, and its 2 nearest Te (at first 2.64 Å away) move about 0.4 Å inwards.", "That near the conduction-band bottom, and at so high a charge, (−1/−2) may not lie in the gap at all, given the error of the correction for the cell's size.", "The charge −1 is stable by only 0.03 eV, which is within this method's error, so it may not be stable at all."]}, "run_times": {"this_property": ["Our DFT code, r²SCAN DFPT permittivity and Born charges with their ground state (9 atoms, 80 k-points, further k-points of its own for the field's response): 30 s on 16 vCPUs (AMD EPYC).", "Our DFT code, RPA@r²SCAN dielectric matrix at one q-point with its ground state (9 atoms, 6 k-points, 888 empty bands, 150 eV screening cutoff): 25 s on 16 vCPUs (Intel Xeon).", "Our DFT code, DD-RSH-CAM single point (9 atoms, 80 k-points): 2.3 min on 16 vCPUs (Intel Xeon).", "Our DFT code, DD-RSH-CAM's screened stand-in single point with band energies (9 atoms, 80 k-points, bands at 4 k-points): 4.5 min on 16 vCPUs (Intel Xeon).", "Our DFT code, r²SCAN single point, 2 runs (9 atoms): 9 s (36 k-points) and 13 s (200 k-points) on 4 vCPUs (AMD EPYC).", "Our DFT code, r²SCAN single point with band energies, 3 runs (9 atoms, 36 k-points): from 11 s (bands at 25 k-points) to 22 s (bands at 110 k-points) on 4 vCPUs (AMD EPYC), summing to 48 s.", "Our DFT code, HSE06 single point with band energies (9 atoms, 80 k-points, bands at 4 k-points): 97 s on 16 vCPUs (AMD EPYC).", "Our DFT code, r²SCAN single point with band energies (9 atoms, 96 k-points, bands at 4 k-points): 18 s on 4 vCPUs (Intel Xeon).", "Our DFT code, r²SCAN DFPT Γ-point phonons, permittivity and Born charges with their ground state (9 atoms, 80 k-points, further k-points of its own for the field's response): 38 s on 16 vCPUs (AMD EPYC).", "Our DFT code, r²SCAN DFPT Γ-point phonons with their ground state (9 atoms, 288 k-points): 74 s on 16 vCPUs (Intel Xeon).", "pydefect, finite-size charge corrections, 20 runs: 3 to 4 s each on 4 vCPUs, summing to 65 s.", "Its runs, timed or not, include those on the perfect crystal, and the semilocal search for the defect's structures."]}}